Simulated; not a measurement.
{"formula": "Mg2InGa", "space_group": "Fm-3m", "property": "orbital make-up of the electronic states", "method": {"name": "r²SCAN, with Löwdin's projections of the states", "program": "our DFT code", "known_error": "In our tests on 61 crystals, our DFT code and VASP agreed within 0.05 eV on a centre and 1 point on a share nine times in ten, but another choice of orbitals often changes a share by 10 to 60% of itself, and typically moves a centre by 0.1 eV, or by 0.3 for an early metal's d and 0.7 for a metal's p."}, "notes": ["Our DFT code projects the states on free atoms' orbitals, made orthogonal by Löwdin's method, and our own script averages over energy, so counts and shares are approximate.", "A shell's centre is the mean energy of the middle 80% of its filled states, over all its element's atoms, and its marks are the means around their 10% and 90% points. Its count includes its share of the bonds, so a formally empty shell has one too.", "Energies are from the Fermi level, and states are counted down to −17 eV. A shell may have gaps between its marks, so its centre is a mean and needn't be a level. Weight in a distant band can pull a mark far out, and the centre too.", "Densities of states are of both spins, and are converged to about 5%, except beside narrow peaks and in dips. Those at the Fermi level are averaged over about 0.1 eV, so beside a steep edge they take in its tail.", "The rest of the states lies in shells that aren't named, such as most elements' outer s, or in no orbital, as between the atoms. Most metals' empty p shells aren't projected on, so their neighbours' counts and shares take in part of that weight.", "These states are calculated without spin–orbit coupling, which would split In 5p."], "caution": "The crystal's structure or ground state is in some doubt; see the notes after the results.", "values": {"filled_shells": {"In 5s": {"electrons_per_atom": 1.5, "centre_eV": -5.53, "lower_mark_eV": -8.5, "upper_mark_eV": -1.4}, "In 5p": {"electrons_per_atom": 2.9, "centre_eV": -2.95, "lower_mark_eV": -7.1, "upper_mark_eV": -0.6}, "Ga 4s": {"electrons_per_atom": 1.7, "centre_eV": -5.6, "lower_mark_eV": -8.5, "upper_mark_eV": -1.1}, "Ga 4p": {"electrons_per_atom": 2.6, "centre_eV": -3.1, "lower_mark_eV": -6.7, "upper_mark_eV": -0.8}}, "states_at_the_fermi_level_per_eV_per_atom": 0.28, "mean_states_per_eV_per_atom_in_ranges_from_the_fermi_level": {"−1.5 to 0 eV": 0.34, "−0.3 to 0 eV": 0.26, "0 to 0.3 eV": 0.27, "0 to 1.5 eV": 0.4}, "shares_at_the_fermi_level_percent": {"In 5p": 33, "Ga 4p": 24, "Ga 4s": 9, "In 5s": 5, "the rest": 28}, "states_at_the_fermi_level_per_eV_per_atom_of_its_element": {"In 5s": 0.058, "In 5p": 0.37, "Ga 4s": 0.1, "Ga 4p": 0.27}}, "structure": {"cell": {"a": 6.939}, "sites": [["Mg", "8c", 0.25, 0.25, 0.25], ["In", "4a", 0, 0, 0], ["Ga", "4b", 0.5, 0.5, 0.5]], "relaxed_in": "r²SCAN", "starting_structure": "a calculated one from the Alexandria database"}, "ground_state": {"method": "r²SCAN", "program": "our DFT code", "energy_above_hull_meV_per_atom": 64, "magnetic_order": "none"}, "notes_on_the_results": {"notes": ["Within 1.5 eV of the Fermi level the density of states, per eV and atom and averaged over about 0.1 eV, is highest (0.46) at +1.05 eV. Within 1.5 eV of the Fermi level it is lowest (0.24) at −0.05 eV.", "The remaining notes are on the crystal's structure and ground state.", "Another structure of this formula, one from Alexandria in space group P4/mmm, lies 23 meV per atom below the crystal."]}, "run_times": {"this_property": ["Our DFT code, r²SCAN single point with density of states (4 atoms, 9×9×9 k-mesh, 16×16×16 k-mesh for the density of states): 11 s on 4 vCPUs (Intel Xeon)."]}}